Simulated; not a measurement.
{"formula": "SrAgAs", "space_group": "P-62m", "property": "Bader charges", "method": {"name": "r²SCAN, with Bader's analysis of the density", "program": "our DFT code", "known_error": "In our tests on over 100 crystals, our DFT code's and VASP's mean charges of an element differed by 0.01 e in the median, and by about 0.3 e at most, in perchlorates, where our DFT code's match a calculation with all the electrons."}, "notes": ["Sites are numbered by element in the order of the structure's list, and are given only where an element's atoms differ by 0.05 e or more.", "A Bader charge is not an oxidation state: in a salt it's usually smaller, and in an alloy it also counts how the atoms share the space.", "Our own script averages the atoms' charges, and gives any maximum of the density on a bond between two like atoms of a non-metal or metalloid to those atoms.", "Electrons between the atoms, as in an electride, count as an atom's unless the density has a maximum there."], "caution": "The crystal's structure or ground state is in some doubt; see the notes after the results.", "values": {"mean_charges_e": {"Sr": 1.39, "Ag": -0.11, "As": -1.28}, "charges_of_unlike_sites_e": {"As1": -1.04, "As2": -1.4}, "mean_basin_volumes_Å3": {"Sr": 18.8, "Ag": 22.8, "As": 29.9}}, "structure": {"cell": {"a": 7.446, "c": 4.469}, "sites": [["Sr", "3f", 0.4148, 0, 0], ["Ag", "3g", 0.755, 0, 0.5], ["As", "1a", 0, 0, 0], ["As", "2d", "1/3", "2/3", 0.5]], "relaxed_in": "r²SCAN", "starting_structure": "a calculated one from the Open Quantum Materials Database"}, "ground_state": {"method": "r²SCAN", "program": "our DFT code", "energy_above_hull_meV_per_atom": 48, "magnetic_order": "none"}, "notes_on_the_results": {"notes": ["The remaining notes are on the crystal's structure and ground state.", "The crystal lies 48 meV per atom above another structure of this formula, a measured one (COD 7209311) in space group P6_3/mmc.", "The ground state's bands, in r²SCAN, touch or overlap only slightly, and that functional can close a real gap."]}, "run_times": {"this_property": ["Our DFT code, r²SCAN single point with Bader charges (9 atoms, 225 k-points): 19 s on 4 vCPUs (Intel Xeon)."]}}